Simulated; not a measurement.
{"formula": "PtF4", "space_group": "Fdd2", "property": "Seebeck coefficient against doping and temperature", "of": {"carriers": "electrons"}, "method": {"name": "Boltzmann equation at a constant relaxation time, on r²SCAN's bands with spin–orbit coupling", "program": "The DFT code and BoltzTraP2 26.3.1"}, "notes": ["BoltzTraP2 interpolated the bands from 152 k-points that symmetry leaves distinct, and misses further points near the edges by about 1 meV.", "Each mass is that of one parabolic band with as many electrons and the same conductivity or Seebeck coefficient.", "The values without an axis are for grains of all orientations side by side.", "While one sign of carrier conducts, the coefficient depends on how the relaxation time changes with energy, and not on its length. The second set of values has scattering in proportion to the density of states, which in doped crystals missed measurements by more, nearly always falling short, and sometimes had the wrong sign.", "Doping only moves the Fermi level in the static crystal's bands, which is crude at 10²¹ per cm³. Phonon drag and polarons are left out, and whether the crystal can be so doped or so heated isn't calculated.", "The remaining notes are on the crystal's structure and ground state.", "In our tests on compounds of Rh, Ir, Pd, Pt or Au with oxygen or a halogen, the gap in r²SCAN was typically 30 to 50% narrower than HSE06's, which may itself be too wide.", "With spin–orbit coupling a gap in r²SCAN is usually too narrow, so it needn't be nearer the real one than the gap without."], "caution": "Some of these results are doubtful; see the notes after them.", "values": {"net_doping_per_cm3": [1e+18, 1e+19, 1e+20, 1e+21], "seebeck_coefficient_microvolt_per_K": {"300 K": [-784, -586, -387, -193], "600 K": [-830, -632, -434, -234], "900 K": [-848, -655, -457, -257]}, "seebeck_coefficient_with_scattering_by_density_of_states_microvolt_per_K": {"300 K": [-752, -554, -357, -165], "600 K": [-819, -621, -423, -226], "900 K": [-862, -669, -471, -275]}, "seebeck_coefficient_by_axis_microvolt_per_K": {"a": {"300 K": [-804, -606, -408, -212], "600 K": [-847, -649, -450, -250], "900 K": [-861, -668, -470, -269]}, "b": {"300 K": [-787, -589, -391, -197], "600 K": [-833, -635, -436, -236], "900 K": [-850, -658, -459, -260]}, "c": {"300 K": [-762, -564, -366, -169], "600 K": [-806, -608, -409, -208], "900 K": [-827, -632, -434, -234]}}, "conductivity_over_relaxation_time_1e18_per_ohm_m_s": {"300 K": [0.0042, 0.042, 0.42, 4.1], "600 K": [0.0035, 0.035, 0.35, 3.4], "900 K": [0.0029, 0.029, 0.29, 2.8]}, "conductivity_over_relaxation_time_by_axis_1e18_per_ohm_m_s": {"a": {"300 K": [0.0036, 0.036, 0.36, 3.7], "600 K": [0.0035, 0.035, 0.35, 3.4], "900 K": [0.0031, 0.031, 0.31, 3.0]}, "b": {"300 K": [0.0049, 0.049, 0.49, 4.9], "600 K": [0.0042, 0.042, 0.42, 4.1], "900 K": [0.0036, 0.035, 0.35, 3.4]}, "c": {"300 K": [0.0042, 0.042, 0.41, 3.9], "600 K": [0.0029, 0.029, 0.28, 2.6], "900 K": [0.0021, 0.021, 0.21, 2.0]}}, "undoped_seebeck_coefficient_microvolt_per_K": {"900 K": -462}, "undoped_seebeck_coefficient_with_scattering_by_density_of_states_microvolt_per_K": {"900 K": -516}, "undoped_seebeck_coefficient_by_axis_microvolt_per_K": {"a": {"900 K": -465}, "b": {"900 K": -391}, "c": {"900 K": -593}}, "undoped_conductivity_over_relaxation_time_1e18_per_ohm_m_s": {"900 K": 0.00031}, "undoped_conductivity_over_relaxation_time_by_axis_1e18_per_ohm_m_s": {"a": {"900 K": 0.00033}, "b": {"900 K": 0.0004}, "c": {"900 K": 0.00021}}, "undoped_carriers_of_each_sign_per_cm3": {"900 K": 7.7e+16}, "fermi_level_above_the_conduction_band_bottom_eV": {"300 K": [-0.18, -0.12, -0.06, 0.01], "600 K": [-0.4, -0.28, -0.16, -0.04], "900 K": [-0.64, -0.46, -0.28, -0.1]}, "conductivity_mass_in_electron_masses": {"300 K": [6.7, 6.7, 6.7, 6.8], "600 K": [8.0, 8.0, 8.0, 8.3], "900 K": [9.7, 9.7, 9.8, 10]}, "seebeck_mass_in_electron_masses": {"300 K": [9.5, 9.5, 9.4, 9.0], "600 K": [6.8, 6.8, 6.8, 6.4], "900 K": [5.4, 5.4, 5.4, 5.2]}, "highest_power_factor_over_relaxation_time_1e10_W_per_m_K2_s": {"300 K": 15, "600 K": 19, "900 K": 18}, "doping_at_that_power_factor_per_cm3": {"300 K": 1e+21, "600 K": 1e+21, "900 K": 1e+21}, "seebeck_coefficient_at_that_power_factor_microvolt_per_K": {"300 K": -193, "600 K": -234, "900 K": -257}, "gap_of_these_bands_eV": 1.71}, "structure": {"cell": {"a": 9.289, "b": 9.564, "c": 5.739}, "sites": [["Pt", "8a", 0, 0, 0], ["F", "16b", 0.1181, 0.0858, 0.7768], ["F", "16b", 0.1199, 0.0878, 0.2601]], "relaxed_in": "r²SCAN", "starting_structure": "a measured one from the Crystallography Open Database"}, "ground_state": {"method": "r²SCAN", "program": "dft", "energy_above_hull_meV_per_atom": 0, "magnetic_order": "none"}, "notes_on_the_results": {"notes": ["The electrons are so heavy that they may hop rather than move in bands, which the calculation assumes.", "The bands have a gap of 1.71 eV, against a gap of 1.84 eV without spin–orbit coupling.", "Within 0.3 eV of their bottom, the conduction bands have minima at a point near k = (0.05, 0.36, 0.02) (one valley, with one spin), at a point near k = (0.17, 0.43, 0) (2 valleys, with one spin, 0.01 eV higher), at the zone-boundary point k = (1, 1, 0) (one valley, with one spin, 0.25 eV higher) and at a point near k = (0.02, 0.91, 0.45) (2 valleys, with one spin, 0.27 eV higher). Here k is in the reciprocal axes of the conventional cell. Valleys with a barrier of under 15 meV between them count as one. Where the coupling parts the spins, a valley that is named for a point may lie beside it.", "The undoped values hang on the gap, and the coefficient above all on the assumption that electrons and holes have the same relaxation time. At 900 K they hold only for a perfect crystal, since a real one's defects can outnumber so few carriers. At 900 K the coefficient can be tens of μV/K off, since the sums count no state over 18 kT from the Fermi level. At 300 and 600 K the gap is too wide for the sums to give them.", "The highest power factor is sought among the dopings of 10¹⁷ to 10²¹ per cm³ that give the coefficient the carriers' own sign, and leave the Fermi level within 0.5 eV of the gap. At 300, 600 and 900 K it is still rising at one of those limits."], "on_the_method": {"known_error": "In our only tests with gaps over 1 eV in r²SCAN, on three oxides and TiCoSb, whose gaps reach 2.2 eV, it fell short of all 14 measured coefficients, typically by a third."}}, "run_times": {"this_property": ["r²SCAN+SOC single point with band energies, 2 runs (10 atoms, 72 k-points): 14 s (bands at 58 k-points) and 21 s (bands at 130 k-points) on 16 vCPUs (AMD EPYC).", "r²SCAN+SOC single point with band energies (10 atoms, 72 k-points, bands at 4 k-points): 18 s on 4 vCPUs (AMD EPYC).", "BoltzTraP2, band interpolation and Boltzmann transport (10 atoms, 18 bands, 152 irreducible k-points): 13 s on 4 vCPUs (AMD EPYC).", "BoltzTraP2, band interpolation and search for valleys (10 atoms, 18 bands, 152 irreducible k-points): 4 s on 4 vCPUs (AMD EPYC).", "Together these used 12 vCPU-minutes."]}}